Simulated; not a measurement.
{"formula": "(H3O)K2UO2(C2O4)2(HSeO3)·H2O", "space_group": "P-1", "property": "Bader charges", "method": {"name": "r²SCAN+U (U = 1 eV on uranium), with Bader's analysis of the density", "program": "our DFT code", "known_error": "In our tests on over 100 crystals, our DFT code's and VASP's mean charges of an element differed by 0.01 e in the median, and by about 0.3 e at most, in perchlorates, where our DFT code's match a calculation with all the electrons."}, "notes": ["Sites are numbered by element in the order of the structure's list, and are given only where an element's atoms differ by 0.05 e or more.", "A Bader charge is not an oxidation state: in a salt it's usually smaller, and in an alloy it also counts how the atoms share the space.", "Our own script averages the atoms' charges, and gives any maximum of the density on a bond between two like atoms of a non-metal or metalloid to those atoms.", "The values leave out spin–orbit coupling.", "The remaining notes are on the crystal's structure and ground state.", "In our tests on UO₂, CeO₂ and CeF₃, the gap in r²SCAN+U was about 1 to 3 eV too narrow (against the measured gaps in Chen and Kaltsoyannis, J. Phys. Chem. C 126, 11426, 2022; Lukens et al., Chemical Science, 2023; and Itoh et al., Journal of Luminescence, 2009).", "With spin–orbit coupling a gap in r²SCAN+U is usually too narrow, so it needn't be nearer the real one than the gap without."], "caution": "The crystal's structure or ground state is in some doubt; see the notes after the results.", "values": {"mean_charges_e": {"K": 0.9, "U": 3.11, "H": 0.65, "C": 1.75, "O": -1.19, "Se": 2.09}, "charges_of_unlike_sites_e": {"O1": -0.96, "O2": -1.15, "O3": -1.28, "O4": -1.16, "O5": -1.25, "O6": -1.26, "O7": -1.25, "O8": -1.25, "O9": -1.26, "O10": -1.25, "O11": -1.24, "O12": -1.25, "O13": -1.25, "O14": -1.16, "O15": -0.95}, "mean_basin_volumes_Å3": {"K": 20.4, "U": 14.5, "H": 1.5, "C": 5.2, "O": 17.9, "Se": 17.6}}, "structure": {"cell": {"a": 6.884, "b": 8.927, "c": 12.407, "alpha": 84.35, "beta": 90.31, "gamma": 86.74}, "sites": [["K", "2i", 0.1691, 0.4945, 0.2582], ["K", "2i", 0.2078, 0.9938, 0.1611], ["U", "2i", 0.3026, 0.2533, 0.7783], ["H", "2i", 0.106, 0.8448, 0.6015], ["H", "2i", 0.1478, 0.7208, 0.5071], ["H", "2i", 0.1851, 0.901, 0.4721], ["H", "2i", 0.1734, 0.7387, 0.964], ["H", "2i", 0.3251, 0.0926, 0.4027], ["H", "2i", 0.4432, 0.9362, 0.4009], ["C", "2i", 0.2328, 0.4685, 0.974], ["C", "2i", 0.2482, 0.4608, 0.5449], ["C", "2i", 0.2822, 0.3092, 0.0321], ["C", "2i", 0.3182, 0.3033, 0.5124], ["O", "2i", 0.0474, 0.2232, 0.774], ["O", "2i", 0.0901, 0.8687, 0.7156], ["O", "2i", 0.1007, 0.8283, 0.5194], ["O", "2i", 0.1607, 0.8429, 0.9238], ["O", "2i", 0.2028, 0.5753, 0.0296], ["O", "2i", 0.2166, 0.5658, 0.4721], ["O", "2i", 0.2273, 0.4686, 0.6454], ["O", "2i", 0.2271, 0.4752, 0.8712], ["O", "2i", 0.2953, 0.29, 0.1314], ["O", "2i", 0.3125, 0.9848, 0.3943], ["O", "2i", 0.3047, 0.206, 0.968], ["O", "2i", 0.336, 0.2826, 0.416], ["O", "2i", 0.3502, 0.2044, 0.5929], ["O", "2i", 0.3873, 0.0001, 0.7947], ["O", "2i", 0.4429, 0.7139, 0.2181], ["Se", "2i", 0.2815, 0.8319, 0.7985]], "relaxed_in": "r²SCAN+U (U = 1 eV on uranium)", "starting_structure": "a calculated one from the Materials Project"}, "ground_state": {"method": "r²SCAN+U", "program": "our DFT code", "energy_above_hull_meV_per_atom": 99, "magnetic_order": "none"}, "notes_on_the_results": {"notes": ["The remaining notes are on the crystal's structure and ground state.", "The ground state's band edges weren't searched for again with spin–orbit coupling, so its gap with that may be too wide."]}, "run_times": {"this_property": ["Our DFT code, r²SCAN+U single point with Bader charges (58 atoms, 60 k-points): 1.9 min on 16 vCPUs (Intel Xeon)."]}}